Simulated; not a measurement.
{"formula": "C3H5CuN4S", "space_group": "P2_1/c", "property": "effective masses", "method": {"name": "r²SCAN+rVV10 without spin–orbit coupling or phonons, as the bare bands' conductivity masses, averaged over each edge's carriers at 300 K", "program": "The DFT code and BoltzTraP2 26.3.1"}, "notes": ["The layers lie in the bc plane.", "A carrier's mass is the harmonic mean over directions.", "The distance to the next band is the least at one k-point, among the states within 0.1 eV of the edge.", "Values are capped at 50 mₑ. A heavier mass is only rough, and the interpolation's noise can make it far too light.", "Coordinates of k are in the reciprocal axes of the conventional cell.", "The remaining notes are on the crystal's structure and ground state.", "r²SCAN+rVV10 puts Cu's and Ag's filled d levels too high, so such a compound's gap is typically 0.6 to 1.1 eV too narrow, and can close."], "caution": "Some of these results are doubtful; see the notes after them.", "values": {"electron_mass_mₑ": 7.7, "electron_masses_by_direction_mₑ": {"along b": 2.6, "at 3° from c": "over 50", "at 3° from the normal to the bc plane": "over 50"}, "electron_mass_within_layers_mₑ": 5.2, "electron_density_of_states_mass_mₑ": 14, "effective_density_of_conduction_states_at_300_K_per_cm3": 1.3e+21, "conduction_bottom_at": "zone-boundary point k = (0.5, 0, −0.5)", "distance_to_the_next_conduction_band_eV": 0.0, "hole_mass_mₑ": 4.2, "hole_masses_by_direction_mₑ": {"along b": 1.8, "at 4° from c": 7.0, "at 4° from the normal to the bc plane": 46}, "hole_mass_within_layers_mₑ": 2.9, "hole_density_of_states_mass_mₑ": 5.1, "effective_density_of_valence_states_at_300_K_per_cm3": 2.9e+20, "valence_top_at": "zone-boundary point k = (0.5, 0, 0)", "distance_to_the_next_valence_band_eV": 0.0}, "structure": {"cell": {"a": 8.623, "b": 6.416, "c": 10.686, "beta": 106.98}, "sites": [["Cu", "4e", 0.008, 0.0877, 0.3465], ["C", "4e", 0.1744, 0.0091, 0.1435], ["C", "4e", 0.3543, 0.6819, 0.1021], ["C", "4e", 0.4837, 0.2096, 0.8731], ["N", "4e", 0.0582, 0.1956, 0.6192], ["N", "4e", 0.0965, 0.1416, 0.2013], ["N", "4e", 0.111, 0.233, 0.5169], ["N", "4e", 0.1853, 0.0818, 0.0296], ["H", "4e", 0.2755, 0.7051, 0.0027], ["H", "4e", 0.3684, 0.5147, 0.12], ["H", "4e", 0.408, 0.2376, 0.7733], ["H", "4e", 0.4186, 0.2308, 0.4393], ["H", "4e", 0.5012, 0.542, 0.6108], ["S", "4e", 0.2419, 0.7323, 0.7134]], "relaxed_in": "r²SCAN+rVV10", "starting_structure": "a measured one from the Crystallography Open Database"}, "ground_state": {"method": "r²SCAN+rVV10", "program": "dft", "energy_above_hull_meV_per_atom": 279, "magnetic_order": "none"}, "notes_on_the_results": {"notes": ["The conduction band comes within 0.02 eV of its bottom at the zone-boundary point k = (0.5, 0, 0) too.", "Electrons, whose edge lies at the zone-boundary point k = (0.5, 0, −0.5): 2.63 mₑ along b, 130 at 3° from c and 580 at 3° from the normal to the bc plane, with a harmonic mean of 7.70. Within the layers the mass runs from 2.63 mₑ along b to 130 along c, with a harmonic mean of 5.15, or 4.99 with the heavier counted as 50. Their band comes within 0.02 eV of that edge at the zone-boundary point k = (0.5, 0, 0), where the gap counts as direct. Their density-of-states mass, with all bands and valleys, is 14.1 mₑ. Two bands meet at the edge, to within 5 meV."], "on_the_method": {"known_error": "We have no test on bands as narrow as its electrons' and holes', whose masses depend strongly on the functional, and whose real carriers often hop as small polarons."}}, "run_times": {"this_property": ["r²SCAN+rVV10 single point with band energies, 6 runs (56 atoms, 18 k-points): from 9 s (bands at 1 k-point) to 71 s (bands at 320 k-points) on 16 vCPUs (AMD EPYC), summing to 4.3 min.", "BoltzTraP2, band interpolation and Boltzmann transport (56 atoms, 12 bands, 399 irreducible k-points): 7 s on 4 vCPUs (AMD EPYC).", "Together these used 70 vCPU-minutes."]}}